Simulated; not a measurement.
{"formula": "TiTaMn", "space_group": "I4mm", "property": "relaxed structure and formation energy", "method": {"name": "r²SCAN", "program": "dft", "known_error": "On alloys and other crystals with few anions or none in our tests, it missed measured formation enthalpies by 0.05 eV per atom and volumes by 1.5% on average. Its competing phases and elements may have used any of our builds. Put on one zero, their energies agreed within 0.13 meV per atom in nine of ten, but about one magnetic run in fifty ended in another state."}, "notes": ["A learned potential took the relaxation's first steps, and DFT finished it. No distortion of lower symmetry was looked for, except any that an order of spins or orbitals brings, so the crystal may be unstable against one.", "The values with spin–orbit coupling rest on a further run, with no atom moved. All the others leave it out.", "The hull is built from a list of measured and predicted phases of these elements, in the same method. Most of those were relaxed by a learned potential and then loosely by DFT, which in a few left the potential's cell as it was.", "In our tests the cohesive energies of 22 transition metals missed by 0.4 eV per atom on average, and a compound carries its elements' errors in proportion.", "The states at the Fermi level are averaged over about 0.1 eV.", "The formation energy is relative to ω-Ti (lower in r²SCAN than its usual form), bcc Ta and antiferromagnetic δ-Mn (lower in r²SCAN than its usual form).", "Our list of phases has no other structure of this formula, so none was compared."], "values": {"formation_energy_eV_per_atom": -0.055, "energy_above_hull_meV_per_atom": 35, "cohesive_energy_eV_per_atom": 5.35, "band_gap_eV": 0.0, "states_at_fermi_level_per_eV_per_atom": 0.9, "unenhanced_sommerfeld_coefficient_mJ_per_K2_per_mol_of_atoms": 2.12, "density_g_per_cm3": 10.57, "volume_Å3_per_atom": 14.86, "magnetic_order": "none", "formation_energy_with_spin_orbit_eV_per_atom": -0.065, "band_gap_with_spin_orbit_eV": 0.0, "states_at_fermi_level_with_spin_orbit_per_eV_per_atom": 0.87, "dimensions_of_bonding": 3, "is_polar": true, "nearest_neighbours_Å": {"Ta–Mn": 2.6, "Ti–Mn": 2.61}, "neighbours": {"Ti": "4 Mn at 2.61 Å, 5 Ta (4 at 2.86 and 1 at 2.93 Å) and 4 Ti at 3.04 Å", "Ta": "5 Mn (4 at 2.60 and 1 at 3.36 Å), 5 Ti (4 at 2.86 and 1 at 2.93 Å) and 4 Ta at 3.04 Å", "Mn": "5 Ta (4 at 2.60 and 1 at 3.36 Å), 4 Ti at 2.61 Å and 4 Mn at 3.04 Å [1 more Ti at 3.34 Å]"}, "lowest_mixture_of_other_formulas": [{"formula": "TiTa5Mn6", "space_group": "Cmmm", "share_of_atoms": 0.667, "formation_energy_eV_per_atom": -0.135, "structure_is_from": "Alexandria"}, {"formula": "Ti", "share_of_atoms": 0.278}, {"formula": "Ta", "space_group": "P-42_1m", "share_of_atoms": 0.056, "formation_energy_eV_per_atom": -0.01, "lies_below_the_elements_reference": true, "structure_is_from": "the Materials Project"}], "energy_above_that_mixture_meV_per_atom": 35}, "structure": {"cell": {"a": 3.043, "c": 9.63}, "sites": [["Ti", "2a", 0, 0, 0], ["Ta", "2a", 0, 0, 0.3039], ["Mn", "2a", 0, 0, 0.653]], "relaxed_in": "r²SCAN", "before_relaxation": {"source": "a calculated one from the Alexandria database", "space_group": "I4mm", "cell": {"a": 3.055, "c": 9.658}, "sites": [["Ti", "2a", 0, 0, 0], ["Ta", "2a", 0, 0, 0.3059], ["Mn", "2a", 0, 0, 0.6543]]}}, "notes_on_the_results": {"notes": ["No lower state came from starting with parallel or opposed spins."]}, "run_times": {"relaxation_and_ground_state": ["The learned potential PET-OMat, first guess at the structure, which DFT may not use (3 atoms): 9 s on 4 vCPUs (AMD EPYC).", "r²SCAN single point, 13 runs: from 8 s (3 atoms, 800 k-points, light settings) to 72 s (6 atoms, 400 k-points, spin-polarised, light settings) on 4 vCPUs (Intel Xeon), summing to 5.5 min.", "r²SCAN single point, 2 runs (12 atoms, 256 k-points, spin-polarised, light settings): 23 to 32 s each on 16 vCPUs (Intel Xeon).", "r²SCAN relaxation, 3 runs (3 atoms): from 19 s (864 k-points, 6 steps) to 45 s (800 k-points, spin-polarised, 8 steps) on 4 vCPUs (Intel Xeon), summing to 1.8 min.", "r²SCAN relaxation, 3 runs: from 7 s to 25 s (both of those: 6 atoms, 384 k-points, spin-polarised, 9 steps) on 16 vCPUs, summing to 54 s.", "r²SCAN single point, 2 runs (3 atoms, spin-polarised, light settings): 30 s (800 k-points) and 30 s (784 k-points) on 4 vCPUs (Intel Xeon).", "r²SCAN single point with band energies (3 atoms, 972 k-points, bands at 387 k-points): 13 s on 4 vCPUs (Intel Xeon).", "r²SCAN single point with density of states (3 atoms, 3,087 k-points): 26 s on 4 vCPUs (Intel Xeon).", "r²SCAN+SOC single point with density of states (3 atoms, 3,087 k-points): 6 s on 16 vCPUs (AMD EPYC).", "Together these used 67 vCPU-minutes."]}}